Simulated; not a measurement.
{"formula": "GaSiSe", "space_group": "R-3m", "property": "phonon spectrum", "method": {"name": "harmonic phonons by finite displacements in r²SCAN+rVV10", "program": "The DFT code for the forces and phonopy 4.13 for the interpolation, with our own scripts for the force constants and sums", "known_error": "In our tests of r²SCAN on insulators without moments, the highest optical frequency at Γ, without any longitudinal shift, was typically 1.3% from the measured one (91 crystals) and the entropy at 298 K 1.2% (62), with nine in ten within about 6 and 4%, but one soft polar mode was 30% too low."}, "notes": ["The force constants are from frozen waves at 8 distinct wavevectors, on a superlattice that is at least 15 Å across.", "The LO–TO splitting is from Born charges and ε∞ found by perturbation theory with r²SCAN.", "The sums over the modes are given whether or not the crystal survives to each temperature, and leave out anharmonicity and thermal expansion.", "An instability between the calculated wavevectors could be missed, as could a weak one to a uniform strain.", "The Debye temperature is that of a Debye spectrum with the same mean frequency, and can lie far from the usual one, which rests on the sound waves.", "The dispersion's lines are in the reciprocal axes of the conventional cell, and run from Γ up to the wave that doubles the primitive cell. A point with * is interpolated, which is least sure for the lowest branches, and can make a real mode imaginary. At ζ = 0 the longitudinal modes have their shift for that direction.", "Wavevectors q are in the reciprocal axes of the conventional cell.", "The remaining notes are on the crystal's structure and ground state.", "The gap in r²SCAN+rVV10 is typically 20 to 30% too narrow, by our tests."], "values": {"has_imaginary_modes": false, "highest_frequency_cm-1": 515, "optical_frequencies_at_gamma_cm-1": [50, 50, 96, 96, 101, 206, 206, 206, 206, 207, 259, 342, 463, 515, 515], "frequencies_at_zone_boundary_cm-1": {"q = (0, 0, 3/2)": [18, 18, 34, 46, 46, 93, 96, 96, 205, 205, 206, 206, 211, 259, 346, 463, 515, 515], "q = (1/2, 0, 1/2)": [70, 75, 85, 94, 111, 123, 138, 200, 202, 209, 211, 230, 233, 330, 348, 448, 459, 489], "q = (0, 1/2, 1)": [72, 73, 87, 97, 109, 121, 138, 200, 201, 210, 211, 227, 237, 329, 347, 448, 459, 489]}, "dispersion_cm-1": {"(ζ, 0, 0)": {"ζ = 0": [0, 0, 0, 50, 50, 96, 96, 101, 206, 206, 206, 207, 234, 259, 342, 463, 515, 515], "ζ = 3/8*": [70, 72, 84, 95, 102, 123, 140, 199, 200, 201, 202, 236, 238, 310, 343, 436, 479, 488], "ζ = 3/4": [60, 62, 73, 80, 103, 111, 132, 188, 196, 201, 202, 236, 241, 258, 337, 440, 494, 498], "ζ = 9/8*": [35, 37, 58, 59, 78, 92, 109, 145, 196, 203, 205, 222, 231, 249, 340, 455, 507, 510], "ζ = 3/2": [72, 73, 87, 97, 109, 121, 138, 200, 201, 210, 211, 227, 237, 329, 347, 448, 459, 489]}, "(ζ, ζ, 0)": {"ζ = 0": [0, 0, 0, 50, 50, 96, 96, 101, 206, 206, 206, 207, 234, 259, 342, 463, 515, 515], "ζ = 1/6*": [62, 81, 82, 90, 99, 110, 163, 189, 193, 204, 204, 235, 239, 262, 337, 437, 486, 494], "ζ = 1/4": [83, 86, 90, 108, 114, 118, 195, 197, 200, 208, 210, 226, 230, 301, 339, 430, 451, 494], "ζ = 1/3*": [91, 97, 97, 105, 120, 122, 198, 198, 213, 215, 216, 218, 220, 325, 325, 429, 429, 496], "ζ = 1/2": [72, 73, 87, 97, 109, 121, 138, 200, 201, 210, 211, 227, 237, 329, 347, 448, 459, 489]}, "(0, 0, ζ)": {"ζ = 0": [0, 0, 0, 50, 50, 96, 96, 101, 206, 206, 206, 206, 210, 259, 346, 463, 515, 515], "ζ = 3/8*": [7, 7, 12, 50, 50, 96, 96, 100, 206, 206, 206, 206, 210, 259, 346, 463, 515, 515], "ζ = 3/4*": [12, 12, 23, 48, 48, 96, 96, 97, 205, 205, 206, 206, 210, 259, 346, 463, 515, 515], "ζ = 9/8*": [16, 16, 31, 47, 47, 94, 96, 96, 205, 205, 206, 206, 211, 259, 346, 463, 515, 515], "ζ = 3/2": [18, 18, 34, 46, 46, 93, 96, 96, 205, 205, 206, 206, 211, 259, 346, 463, 515, 515]}}, "density_of_states": {"bin_width_cm-1": 40, "percent_of_modes": [1, 10, 20, 6, 10, 24, 3, 3, 6, 0, 4, 5, 8]}, "mean_frequency_cm-1": 221, "mean_frequency_by_element_cm-1": {"Ga": 170, "Si": 341, "Se": 152}, "debye_temperature_of_the_mean_frequency_K": 425, "widest_gap_cm-1": 80, "branch_groups": [{"branches": 15, "range_cm-1": [0, 348], "kinetic_energy_percent": {"Se": 40, "Ga": 39, "Si": 21}}, {"branches": 3, "range_cm-1": [428, 515], "kinetic_energy_percent": {"Si": 97}}], "zero_point_energy_meV_per_atom": 41.2, "vibrational_free_energy_meV_per_atom": {"50 K": 41, "100 K": 37, "200 K": 21, "298 K": -5, "600 K": -126, "1000 K": -345}, "vibrational_entropy_J_per_K_mol_atoms": {"50 K": 3.1, "100 K": 9.7, "200 K": 21.3, "298 K": 29.7, "600 K": 46.0, "1000 K": 58.5}, "isochoric_heat_capacity_J_per_K_mol_atoms": {"50 K": 6.1, "100 K": 13.1, "200 K": 19.7, "298 K": 22.2, "600 K": 24.2, "1000 K": 24.7}, "isochoric_specific_heat_at_298_K_J_per_g_K": 0.376, "mean_on_site_force_constant_N_per_m": {"Ga": 150, "Si": 226, "Se": 128}, "rms_displacement_along_one_axis_at_298_K_Å": {"Ga": 0.1, "Si": 0.091, "Se": 0.097}, "rms_displacement_along_one_axis_at_0_K_Å": {"Ga": 0.044, "Si": 0.049, "Se": 0.043}, "rms_displacement_by_axis_at_298_K_Å": {"Ga": {"c": 0.104, "perpendicular to c": 0.098}, "Si": {"c": 0.101, "perpendicular to c": 0.086}, "Se": {"c": 0.107, "perpendicular to c": 0.092}}}, "structure": {"cell": {"a": 3.801, "c": 33.32}, "sites": [["Ga", "6c", 0, 0, 0.2503], ["Si", "6c", 0, 0, 0.1785], ["Se", "6c", 0, 0, 0.3825]], "relaxed_in": "r²SCAN+rVV10", "starting_structure": "a calculated one, made by putting other elements into a structure from the Materials Project or the Crystallography Open Database and relaxing it with the learned potential PET-OMat"}, "ground_state": {"method": "r²SCAN+rVV10", "program": "dft", "energy_above_hull_meV_per_atom": 4, "magnetic_order": "none"}, "notes_on_the_results": {"notes": ["The optical frequencies at Γ are without the shift of the longitudinal modes, which takes none above the highest.", "The zone's boundary is listed only where a wave doubles the cell. The softest mode there has 44% of its kinetic energy on Se, 40% on Ga and 17% on Si, and moves the atoms mostly perpendicular to c."]}, "run_times": {"this_property": ["r²SCAN+rVV10 single point, 7 runs (6 atoms, 256 k-points): 15 to 43 s each on 4 vCPUs (Intel Xeon), summing to 3.6 min.", "r²SCAN+rVV10 single point, 37 runs: from 14 s (12 atoms, 128 k-points) to 60 s (24 atoms, 64 k-points) on 16 vCPUs, summing to 20 min.", "r²SCAN DFPT permittivity and Born charges with their ground state (6 atoms, 169 k-points, 392-point k-mesh for the density and further k-points of its own for the field's response): 29 s on 16 vCPUs (AMD EPYC).", "phonopy, phonon spectrum and thermal properties from given force constants (6 atoms): 2 s on 4 vCPUs (AMD EPYC).", "phonopy, phonon density of states from given force constants (6 atoms): 2 s on 4 vCPUs (AMD EPYC).", "phonopy, phonon dispersion from given force constants (6 atoms): 2 s on 4 vCPUs (AMD EPYC).", "Together these used 5.6 vCPU-hours."]}}